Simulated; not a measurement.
{"formula": "Sr2PdPt3Al4", "space_group": "P-4m2", "property": "electric field gradients and quadrupole couplings", "method": {"name": "r²SCAN", "program": "our DFT code", "known_error": "These runs use's own PAW data, which differ from the ground state's."}, "notes": ["The gradients are for atoms at rest. Vzz is the tensor's principal value of largest size. A coupling is the size of eQVzz/h, for the isotope's tabulated quadrupole moment Q (Stone, IAEA, INDC(NDS)-0833, 2021). A site's number counts its element's sites in the structure's order.", "Spin–orbit coupling is left out, which can move the gradients at and beside Pt. In our tests it moved some heavy elements' by next to nothing, and Bi's in Bi₂Se₃ by over half.", "At Sr, Pd, Al1, Al2 and Al3, a coarser mesh of k-points may change the gradient by up to a quarter, or by 0.04 × 10²¹ V/m² where it is small."], "caution": "Some of these results are doubtful; see the notes after them.", "values": {"sites": {"Sr": {"Vzz_1e21_V_per_m2": 1.76, "asymmetry": 0.64, "isotope": "87Sr", "quadrupole_coupling_size_MHz": 13.0, "highest_NQR_line_MHz": 2.09}, "Pd": {"Vzz_1e21_V_per_m2": 11.3, "asymmetry": 0.0, "isotope": "105Pd", "quadrupole_coupling_size_MHz": 180, "highest_NQR_line_MHz": 54.0}, "Pt1": {"Vzz_1e21_V_per_m2": 20.6, "asymmetry": 0.0, "Vzz_axis": "along c"}, "Pt2": {"Vzz_1e21_V_per_m2": -6.05, "asymmetry": 0.0, "Vzz_axis": "along c (towards a neighbouring Al)"}, "Al1": {"Vzz_1e21_V_per_m2": 0.26, "asymmetry": 0.0, "isotope": "27Al", "quadrupole_coupling_size_MHz": 0.927, "highest_NQR_line_MHz": 0.278}, "Al2": {"Vzz_1e21_V_per_m2": 0.35, "asymmetry": 0.0, "isotope": "27Al", "quadrupole_coupling_size_MHz": 1.24, "highest_NQR_line_MHz": 0.373}, "Al3": {"Vzz_1e21_V_per_m2": 1.27, "asymmetry": 0.96, "isotope": "27Al", "quadrupole_coupling_size_MHz": 4.49, "highest_NQR_line_MHz": 1.2}}}, "structure": {"cell": {"a": 4.425, "c": 10.093}, "sites": [["Sr", "2g", 0, 0.5, 0.2445], ["Pd", "1a", 0, 0, 0], ["Pt", "1b", 0.5, 0.5, 0], ["Pt", "2g", 0, 0.5, 0.6288], ["Al", "1c", 0.5, 0.5, 0.5], ["Al", "1d", 0, 0, 0.5], ["Al", "2g", 0, 0.5, 0.8806]], "relaxed_in": "r²SCAN", "starting_structure": "a calculated one from the Alexandria database"}, "ground_state": {"method": "r²SCAN", "program": "our DFT code", "energy_above_hull_meV_per_atom": 0, "magnetic_order": "none"}, "notes_on_the_results": {"notes": ["At Pt2, a coarser mesh of k-points changes the gradient by 7%.", "By Löwdin's projections in our DFT code, Pt1's d orbitals hold 9.09 electrons, and dxy + dx²−y² − (dxz + dyz)/2 − dz² is −0.11, with z along the axis of Vzz; Pt2's d orbitals hold 9.08 electrons, and dxy + dx²−y² − (dxz + dyz)/2 − dz² is +0.02, with z along the axis of Vzz. These counts move charge from anions to cations, so they compare only between sites with like neighbours, and to about 0.03 electron. A positive imbalance makes Vzz more positive, but uneven p orbitals, which aren't counted, often outweigh it.", "The gradient at Pd, Pt1 and Pt2 is what is left of large parts that cancel. In our repeats of gradients over 0.3 × 10²¹ V/m² that passed our other checks, our DFT code's and VASP's sizes differed by over a quarter at 3 of 36 sites of Pd.", "We haven't compared a gradient at Pt1 and Pt2 with measurement, so the known error doesn't cover it.", "Where the asymmetry is near 1, Vzz's sign and axis say little."]}, "run_times": {"this_property": ["Our DFT code, r²SCAN single point with electric field gradients (10 atoms, 2,028 k-points): 3.9 min on 4 vCPUs (Intel Xeon).", "Our DFT code, r²SCAN single point with electric field gradients on a coarser k-mesh as a check (10 atoms, 968 k-points): 37 s on 4 vCPUs (Intel Xeon).", "Our DFT code, r²SCAN single point (10 atoms, 432 k-points): 33 s on 4 vCPUs (AMD EPYC).", "Together these used 20 vCPU-minutes."]}}